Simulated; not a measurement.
{"material": "amorphous SiO₂/largely crystalline HfO₂ with an oxide layer of 75% Li and 25% Sr", "family": "dipole layers between amorphous silica and largely crystalline hafnia", "design": {"dopant": "Sr", "codopant": "Li", "share": 75}, "added_cations_1e14_per_cm2": {"Li": 5.44, "Sr": 1.81}, "method": "Learned potentials made this structure. NEP89 quenched the two films, and PET-MAD relaxed them, and then, with every mass set to 25 u, melted the middle of the stack at 5000 K, held it at 3200 K for 4.5 ps, cooled it to 1400 K in 9 ps and then to 100 K, and relaxed it. r²SCAN at 500 eV (PAW, Γ point, dipole correction) then relaxed it for up to 12 steps, towards 0.12 eV/Å. Atoms tagged 0 stayed where the potentials put them, and those tagged 2 moved as one body. The undoped stacks' and crystalline oxides' values were calculated beforehand in the DFT code, with the same PAW files. A threshold shift is the vacuum step of a blank, which is the same stack with a layer of HfO₂, less this stack's.", "check_against_measurements": "This method missed its check: for six elements, differences between mean shifts were 0.32 V off, where 0.25 was allowed and predicting no change gives 0.44. That supports a large change's direction, and not its size. The other quantities are unchecked. No measured shift was compared for Li. Measured with Sr alone, in other stacks: the most negative of five caps of unknown dose (Kirsch et al., Applied Physics Letters, 2008), whose shifts were 0.25 to 0.6 V in size (Sivasubramani et al., VLSI Symposium 2007).", "limits": "There is no silicon channel, gate metal or fixed charge, and the layer was put at the interface by hand. The potentials have no explicit long-range electrostatics. PET-MAD's energies favour large dipoles more than r²SCAN's do, so it probably exaggerates differences between layers. The slab's free faces can set its gap. The melt's height is fixed by an assumed volume for each oxide, which the added thickness mostly repeats.", "note": "This is one small glass. Its step scatters from glass to glass by 0.6 to 1.2 V, depending on the layer, so only the mean of many is a prediction. A state's shares are as the DFT code divides it among the atoms, and another division would give other shares.", "zero_of_the_shifts": "The blank only adds HfO₂ to HfO₂, which should shift nothing, yet its vacuum step lies 0.26 ± 0.05 V from that of the stack with no layer, for an unknown cause. So the zero of these shifts is unsure by about that much, and those from the blank were mostly more negative than the measured ones.", "threshold_shift_of_all_cells_V": {"mean": -1.035, "standard_error": 0.076, "cells": 128, "mean_from_the_stack_with_no_layer": -0.77}, "r2SCAN": {"vacuum_step_hafnia_less_silica_eV": 1.25, "slab_gap_eV": 3.62, "highest_filled_state_shares": {"Si": 0.0, "O": 0.95, "Hf": 0.05, "Li": 0.0, "Sr": 0.0}, "lowest_empty_state_shares": {"Si": 0.2, "O": 0.64, "Hf": 0.05, "Li": 0.09, "Sr": 0.02}, "threshold_shift_V": -1.647, "largest_force_left_eV_per_angstrom": 0.114, "dopants": {"Li": {"effective_coordination_number": 3.48, "oxygen_bond_angstrom": 1.982, "share_of_its_oxygens_on_Si": 0.67, "share_of_its_oxygens_on_Hf": 0.46}, "Sr": {"effective_coordination_number": 5.8, "oxygen_bond_angstrom": 2.623, "share_of_its_oxygens_on_Si": 0.67, "share_of_its_oxygens_on_Hf": 0.67}}, "Si_O_Si_bridges": 42, "oxygens_on_one_Si": 12, "O_O_bonds": 0}, "structure_from_the_learned_potentials": {"cell_angstrom": [10.5, 10.5, 29.0], "elements": "Si O O Si Si Si Si O O Si Si O Si O O O O O O Si O O Si O O O O Si O Si O Si O O O O O O Si O O O Si O Si O Si Si O Si O Si Si O O Si O O O O O O O Si O Si O O O O O O O O O O Hf O O O O O O Hf Hf O Hf Hf Hf Hf O Hf O O Hf Hf Hf O O O O O O Hf Hf O O O O O O O Hf O O Hf O O O O O Hf O Hf O O O O O O O Hf O Hf O Hf Hf O O O Hf O Hf Hf Li Li O Sr Sr O Li Li O O O Li Li", "tags": "1110011111001010100011011001101010001010101110000111001010011011011101011112112112111111121112112111212211211121221112212111221212211211211122111111111111111", "positions_angstrom": [[0.61, 0.494, 13.272], [4.048, 4.447, 10.915], [3.4, 8.858, 12.242], [3.596, 3.694, 6.747], [5.059, 10.08, 8.567], [8.459, 6.445, 13.69], [6.104, 6.482, 15.911], [9.863, 10.325, 12.386], [2.145, 6.9, 13.423], [2.989, 7.261, 12.138], [6.963, 6.134, 8.335], [6.933, 4.547, 8.625], [9.787, 9.481, 11.021], [4.485, 0.013, 5.357], [6.408, 5.011, 11.893], [4.47, 0.942, 7.871], [4.66, 0.492, 12.1], [0.477, 1.61, 8.014], [4.698, 9.013, 7.419], [1.615, 8.083, 7.206], [5.539, 0.895, 14.802], [10.293, 6.073, 9.464], [4.222, 6.594, 6.7], [0.401, 5.351, 11.809], [8.162, 3.494, 10.927], [10.227, 4.294, 7.356], [6.672, 10.283, 8.734], [4.645, 9.499, 11.448], [3.471, 2.327, 13.418], [5.058, 1.201, 6.354], [4.484, 6.671, 12.048], [3.952, 9.093, 5.956], [10.277, 0.045, 9.886], [4.401, 7.62, 5.42], [2.312, 8.982, 5.997], [0.42, 6.954, 7.134], [6.451, 2.854, 16.312], [8.428, 6.353, 7.632], [4.237, 3.275, 9.829], [5.656, 6.439, 7.443], [0.101, 8.078, 11.238], [4.059, 3.789, 8.295], [3.305, 1.472, 12.098], [3.316, 2.078, 10.539], [7.227, 3.255, 9.568], [4.502, 2.638, 5.903], [7.608, 0.792, 7.835], [0.862, 3.185, 7.831], [8.03, 2.126, 8.706], [7.29, 7.901, 11.045], [1.06, 9.701, 14.187], [0.641, 6.548, 10.798], [9.959, 5.845, 7.873], [2.048, 3.235, 6.731], [8.318, 9.05, 10.555], [10.395, 0.1, 8.268], [6.892, 7.005, 9.742], [1.39, 3.783, 9.258], [3.802, 5.15, 6.099], [4.294, 9.649, 9.892], [7.241, 6.516, 14.764], [8.996, 0.065, 7.406], [6.792, 6.742, 17.393], [4.834, 5.118, 12.172], [0.916, 9.347, 8.007], [7.529, 3.972, 12.424], [5.767, 2.683, 9.988], [6.062, 8.799, 11.658], [6.688, 1.162, 6.519], [2.233, 6.926, 10.717], [2.917, 7.122, 7.615], [7.985, 7.148, 12.285], [1.508, 0.742, 19.266], [1.687, 3.417, 18.93], [9.317, 9.905, 18.89], [6.82, 0.296, 23.643], [0.23, 8.346, 15.805], [1.839, 0.751, 12.111], [8.75, 6.073, 22.003], [10.271, 5.235, 18.851], [6.557, 1.291, 18.357], [10.014, 4.032, 21.262], [4.395, 4.606, 13.62], [6.778, 0.751, 16.35], [8.362, 8.254, 17.906], [3.874, 5.184, 18.551], [2.748, 1.814, 17.788], [5.373, 6.514, 19.24], [0.27, 2.414, 20.371], [5.348, 5.873, 22.513], [9.121, 7.546, 19.794], [5.683, 2.481, 20.625], [1.19, 9.974, 16.953], [3.66, 9.464, 22.471], [5.654, 10.055, 18.955], [10.377, 5.989, 20.662], [7.686, 7.651, 21.297], [4.034, 2.354, 19.39], [6.807, 2.838, 13.298], [3.845, 9.908, 19.853], [6.732, 4.874, 23.487], [1.324, 8.199, 19.454], [0.452, 7.574, 21.767], [5.58, 9.915, 22.453], [2.547, 9.089, 18.278], [5.195, 5.106, 16.122], [7.494, 2.739, 21.553], [6.517, 5.995, 20.8], [6.48, 3.869, 19.058], [6.608, 8.336, 19.567], [2.072, 2.536, 21.388], [4.156, 7.07, 20.639], [2.824, 0.608, 21.215], [6.146, 7.943, 22.623], [8.61, 4.828, 13.313], [10.128, 0.63, 17.485], [4.824, 7.432, 15.54], [6.465, 0.328, 20.836], [4.706, 4.16, 21.49], [4.12, 7.76, 18.086], [3.593, 6.604, 23.015], [2.997, 4.209, 20.323], [9.137, 4.086, 16.54], [3.426, 6.268, 16.727], [8.628, 9.33, 21.914], [9.972, 0.864, 21.358], [1.821, 5.13, 16.212], [8.985, 2.46, 23.592], [2.195, 7.857, 16.425], [1.921, 5.699, 20.98], [4.54, 1.35, 22.039], [7.85, 3.16, 17.795], [0.937, 2.196, 16.843], [8.262, 0.988, 22.473], [9.189, 9.548, 16.338], [10.315, 9.268, 20.65], [8.386, 4.115, 22.688], [9.498, 2.329, 18.746], [3.712, 2.824, 16.338], [9.798, 7.203, 17.073], [2.543, 7.731, 21.771], [1.539, 9.663, 21.519], [4.999, 3.035, 14.853], [0.44, 4.219, 17.369], [0.597, 7.977, 13.124], [1.479, 1.934, 10.027], [0.216, 1.906, 13.882], [1.634, 4.398, 13.728], [3.603, 9.513, 15.004], [8.606, 1.501, 16.396], [6.266, 1.085, 13.047], [5.042, 3.788, 17.671], [3.922, 0.13, 17.408], [9.784, 7.2, 14.236], [6.628, 9.451, 17.212], [9.416, 2.635, 15.076], [10.381, 4.222, 10.417]]}, "structure_after_r2SCAN": {"cell_angstrom": [10.5, 10.5, 29.0], "elements": "Si O O Si Si Si Si O O Si Si O Si O O O O O O Si O O Si O O O O Si O Si O Si O O O O O O Si O O O Si O Si O Si Si O Si O Si Si O O Si O O O O O O O Si O Si O O O O O O O O O O Hf O O O O O O Hf Hf O Hf Hf Hf Hf O Hf O O Hf Hf Hf O O O O O O Hf Hf O O O O O O O Hf O O Hf O O O O O Hf O Hf O O O O O O O Hf O Hf O Hf Hf O O O Hf O Hf Hf Li Li O Sr Sr O Li Li O O O Li Li", "tags": "1110011111001010100011011001101010001010101110000111001010011011011101011112112112111111121112112111212211211121221112212111221212211211211122111111111111111", "positions_angstrom": [[0.496, 0.607, 13.153], [4.024, 4.454, 10.864], [3.363, 8.863, 12.203], [3.596, 3.694, 6.747], [5.059, 10.08, 8.567], [8.384, 6.516, 13.643], [5.96, 6.604, 15.788], [9.731, 10.405, 12.319], [2.156, 6.862, 13.348], [2.986, 7.261, 12.071], [6.963, 6.134, 8.335], [6.933, 4.547, 8.625], [9.746, 9.5, 10.996], [4.485, 0.013, 5.357], [6.407, 5.021, 11.775], [4.47, 0.942, 7.871], [4.572, 0.514, 12.058], [0.477, 1.61, 8.014], [4.698, 9.013, 7.419], [1.615, 8.083, 7.206], [5.512, 0.926, 14.672], [10.275, 6.094, 9.453], [4.222, 6.594, 6.7], [0.368, 5.386, 11.791], [8.207, 3.541, 10.874], [10.227, 4.294, 7.356], [6.672, 10.283, 8.734], [4.602, 9.52, 11.42], [3.355, 2.356, 13.329], [5.058, 1.201, 6.354], [4.49, 6.7, 11.918], [3.952, 9.093, 5.956], [10.277, 0.058, 9.873], [4.401, 7.62, 5.42], [2.312, 8.982, 5.997], [0.42, 6.954, 7.134], [6.421, 2.934, 16.052], [8.428, 6.353, 7.632], [4.238, 3.267, 9.814], [5.656, 6.439, 7.443], [0.086, 8.118, 11.234], [4.059, 3.789, 8.295], [3.219, 1.489, 12.02], [3.292, 2.075, 10.464], [7.232, 3.262, 9.563], [4.502, 2.638, 5.903], [7.608, 0.792, 7.835], [0.862, 3.185, 7.831], [8.03, 2.126, 8.706], [7.254, 7.944, 10.99], [0.962, 9.838, 14.078], [0.614, 6.581, 10.788], [9.959, 5.845, 7.873], [2.048, 3.235, 6.731], [8.314, 9.042, 10.454], [10.395, 0.1, 8.268], [6.846, 7.033, 9.704], [1.39, 3.783, 9.258], [3.802, 5.15, 6.099], [4.253, 9.646, 9.861], [7.128, 6.616, 14.664], [8.996, 0.065, 7.406], [6.611, 6.935, 17.269], [4.84, 5.147, 12.084], [0.916, 9.347, 8.007], [7.532, 4.011, 12.353], [5.773, 2.681, 9.985], [6.054, 8.884, 11.596], [6.688, 1.162, 6.519], [2.201, 6.955, 10.655], [2.917, 7.122, 7.615], [7.93, 7.185, 12.218], [1.273, 0.99, 19.092], [1.541, 3.63, 18.781], [9.113, 10.148, 18.729], [6.637, 0.545, 23.479], [-0.002, 8.582, 15.706], [1.731, 0.81, 11.973], [8.567, 6.321, 21.839], [10.27, 5.562, 18.672], [6.559, 1.389, 18.04], [9.831, 4.281, 21.097], [4.419, 4.627, 13.524], [6.92, 0.754, 16.107], [8.11, 8.502, 17.792], [3.704, 5.382, 18.404], [2.6, 2.032, 17.656], [5.185, 6.757, 19.068], [0.101, 2.665, 20.237], [5.165, 6.121, 22.348], [8.924, 7.788, 19.637], [5.483, 2.757, 20.54], [0.904, 10.1, 16.841], [3.477, 9.712, 22.307], [5.46, 10.334, 18.755], [10.198, 6.246, 20.506], [7.504, 7.899, 21.132], [3.904, 2.515, 19.236], [6.844, 2.832, 13.17], [3.644, 10.147, 19.666], [6.549, 5.122, 23.322], [1.135, 8.43, 19.314], [0.269, 7.822, 21.602], [5.397, 10.164, 22.288], [2.352, 9.258, 18.101], [5.072, 5.242, 16.047], [7.311, 2.988, 21.389], [6.335, 6.239, 20.614], [6.302, 3.98, 18.877], [6.395, 8.602, 19.402], [1.889, 2.784, 21.223], [3.956, 7.305, 20.456], [2.641, 0.856, 21.051], [5.963, 8.192, 22.459], [8.559, 4.893, 13.283], [9.996, 0.907, 17.387], [4.684, 7.536, 15.34], [6.282, 0.577, 20.671], [4.523, 4.408, 21.325], [3.904, 7.937, 17.872], [3.41, 6.853, 22.85], [2.805, 4.482, 20.152], [8.956, 4.376, 16.404], [3.251, 6.437, 16.536], [8.446, 9.578, 21.75], [9.79, 1.113, 21.194], [1.671, 5.258, 16.067], [8.802, 2.708, 23.428], [1.971, 8.016, 16.239], [1.738, 5.947, 20.816], [4.357, 1.599, 21.875], [7.678, 3.334, 17.586], [0.835, 2.393, 16.671], [8.079, 1.237, 22.309], [8.815, 9.821, 16.137], [10.13, 9.526, 20.497], [8.203, 4.364, 22.524], [9.388, 2.645, 18.571], [3.619, 2.961, 16.199], [9.542, 7.485, 16.952], [2.36, 7.98, 21.606], [1.356, 9.911, 21.355], [4.935, 3.04, 14.752], [0.256, 4.412, 17.234], [0.631, 7.985, 13.12], [1.418, 1.91, 10.04], [0.113, 2.051, 13.688], [1.594, 4.363, 13.699], [3.563, 9.674, 14.92], [8.623, 1.796, 16.213], [6.234, 1.118, 12.925], [4.855, 3.973, 17.556], [3.638, 0.303, 17.232], [9.693, 7.314, 14.152], [6.34, 9.578, 17.032], [9.206, 2.916, 14.823], [10.353, 4.23, 10.437]]}, "run_times": ["melt and quench of 2 cells with the learned potential PET-MAD, 64 runs (157 atoms): 3,216 to 5,076 s each on 4 vCPUs (AMD EPYC).", "r²SCAN relaxation, 128 runs (157 atoms): 80 to 782 s each on 16 vCPUs (AMD EPYC, Intel Xeon).", "HSE06 single point, 4 runs (157 atoms): 375 to 654 s each on 16 vCPUs (AMD EPYC)."]}